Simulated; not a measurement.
{"formula": "MnNi12Ga3", "space_group": "P4/mmm", "property": "magnetic ground state among collinear orders", "method": {"name": "r²SCAN", "program": "dft", "known_error": "On metals of V to Ni other than oxides and halides in our tests, it told rightly whether a magnet has a net moment or is an antiferromagnet in 82 of 96, made strong magnets' net moments 14% too large on average, and gave moments to 13 of 22 that have no magnetic order. Its competing phases and elements may have used any of our builds. Put on one zero, their energies agreed within 0.13 meV per atom in nine of ten, but about one magnetic run in fifty ended in another state."}, "notes": ["The moments are spins alone, and a site's is that within a sphere whose radius is about 0.4 of its atom's shortest bond.", "A label such as Ni1 counts that element's sites, in the structure's order.", "Moments that are too large can reverse the polarisation's sign, as they do in iron.", "In our tests r²SCAN made most magnetic metals' net moments too large, a few by over half. A weak moment can be several times too large, and even a large one may not be real."], "caution": "Some of these results are doubtful; see the notes after them.", "structure": {"cell": {"a": 3.547, "c": 14.122}, "sites": [["Mn", "1a", 0, 0, 0], ["Ni", "1c", 0.5, 0.5, 0], ["Ni", "1d", 0.5, 0.5, 0.5], ["Ni", "2h", 0.5, 0.5, 0.2505], ["Ni", "4i", 0, 0.5, 0.1255], ["Ni", "4i", 0, 0.5, 0.3748], ["Ga", "1b", 0, 0, 0.5], ["Ga", "2g", 0, 0, 0.2503]], "relaxed_in": "r²SCAN", "starting_structure": "a calculated one from the Alexandria database"}, "values": {"magnetic_order": "ferromagnetic", "kind_of_order_is_decided_in_this_method": true, "net_moment_μB_per_formula_unit": 8.36, "magnetisation_T": 0.55, "site_moments_μB": {"Mn": 3.54, "Ni1": 0.68, "Ni2": 0.39, "Ni3": 0.41, "Ni4": 0.56, "Ni5": 0.36, "Ga2": -0.03}, "spin_polarisation_at_fermi_level_percent": -33, "list_of_orders": [{"order": "parallel spins", "energy_meV_per_magnetic_atom": 0}, {"order": "spins opposed in none of the Mn–Mn pairs at 3.55 Å, none at 5.02 Å and half at 14.12 Å", "energy_meV_per_magnetic_atom": 5.6}, {"order": "spins opposed in none of the Mn–Mn pairs at 3.55 Å, none at 5.02 Å and all at 14.12 Å", "energy_meV_per_magnetic_atom": 11.3}, {"order": "spins opposed in half of the Mn–Mn pairs at 3.55 Å, half at 5.02 Å and all at 14.12 Å", "energy_meV_per_magnetic_atom": 47}, {"order": "spins opposed in all of the Mn–Mn pairs at 3.55 Å, none at 5.02 Å and none at 14.12 Å", "energy_meV_per_magnetic_atom": 57}]}, "ground_state": {"method": "r²SCAN", "program": "dft", "energy_above_hull_meV_per_atom": 5}, "notes_on_the_results": {"notes": ["By their coarse meshes of k-points, the list's energies can be several meV off.", "The polarisation is averaged over about 0.1 eV, and is negative since it favours the minority spin.", "This is the lowest state found from nine collinear starts. The list's distances and energies, per magnetic atom, are from rougher runs with fewer k-points, on the structure relaxed from parallel spins. With the two compared states relaxed and with the full k-points, the best other state of short period (spins opposed in none of the pairs at 3.55 Å, none at 5.02 Å and all at 14.12 Å) lies 10.7 meV per magnetic atom higher. An order that turns over less often, as with two layers up and two down, or unevenly, as with one spin in four, lies closer to parallel spins, at +5.5 meV per magnetic atom with the full k-points, but isn't counted as the best other state. The list leaves out further states, from +57 up. The atoms that count as magnetic here are all of the Mn and 5/12 of the Ni."]}}